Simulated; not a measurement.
{"formula": "RuIr2", "space_group": "I4/mmm", "property": "electric field gradients and quadrupole couplings", "method": {"name": "r²SCAN", "program": "dft", "known_error": "These runs use's own PAW data, which differ from the ground state's."}, "notes": ["The gradients are for atoms at rest. Vzz is the tensor's principal value of largest size. A coupling is the size of eQVzz/h, for the isotope's tabulated quadrupole moment Q (Stone, IAEA, INDC(NDS)-0833, 2021).", "Spin–orbit coupling is left out, which can move the gradients at and beside Ir. In our tests it moved some heavy elements' by next to nothing, and Bi's in Bi₂Se₃ by over half."], "caution": "Some of these results are doubtful; see the notes after them.", "values": {"sites": {"Ru": {"Vzz_1e21_V_per_m2": -1.27, "asymmetry": 0.0, "isotope": "101Ru", "quadrupole_coupling_size_MHz": 14.1, "highest_NQR_line_MHz": 4.23}, "Ir": {"Vzz_1e21_V_per_m2": 1.95, "asymmetry": 0.0, "Vzz_axis": "along c", "isotope": "191Ir", "quadrupole_coupling_size_MHz": 38.6, "highest_NQR_line_MHz": 19.3}}}, "structure": {"cell": {"a": 2.701, "c": 11.484}, "sites": [["Ru", "2a", 0, 0, 0], ["Ir", "4e", 0, 0, 0.336]], "relaxed_in": "r²SCAN", "starting_structure": "a calculated one from the Alexandria database"}, "ground_state": {"method": "r²SCAN", "program": "dft", "energy_above_hull_meV_per_atom": 9, "magnetic_order": "none"}, "notes_on_the_results": {"notes": ["At Ir, a coarser mesh of k-points changes the gradient by 10%.", "By Löwdin's projections in the DFT code, Ir's d orbitals hold 7.84 electrons, and dxy + dx²−y² − (dxz + dyz)/2 − dz² is 0.00, with z along the axis of Vzz. These counts move charge from anions to cations, so they compare only between sites with like neighbours, and to about 0.03 electron. A positive imbalance makes Vzz more positive, but uneven p orbitals, which aren't counted, often outweigh it.", "The gradient at Ir is less sure than the known error says.", "At Ru, a coarser mesh of k-points may change the gradient by up to a quarter, or by 0.04 × 10²¹ V/m² where it is small."]}, "run_times": {"this_property": ["r²SCAN single point with electric field gradients (3 atoms, 24,696 k-points): 82 s on 4 vCPUs (Intel Xeon).", "r²SCAN single point with electric field gradients on a coarser k-mesh as a check (3 atoms, 9,000 k-points): 32 s on 4 vCPUs (Intel Xeon).", "r²SCAN single point (3 atoms, 4,608 k-points): 15 s on 4 vCPUs (Intel Xeon).", "Together these used 8.6 vCPU-minutes."]}}